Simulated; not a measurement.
{"formula": "LaNiPuO6", "space_group": "P-31c", "property": "magnetic ground state among collinear orders", "method": {"name": "r²SCAN+U (U = 2.4 eV on Ni and 1 eV on Pu)", "program": "dft", "known_error": "On oxides and halides with a U in our tests, it told rightly whether a magnet has a net moment or is an antiferromagnet in 158 of 184, missed measured ordered moments by 0.3 μB on average, and gave an order to 10 of 11 that really have none."}, "notes": ["The moments are spins alone, and a site's is that within a sphere whose radius is about 0.4 of its atom's shortest bond.", "The values with spin–orbit coupling rest on a further run, with no atom moved and the spins started along c. All the others leave it out. A small change in an actinide's spin doesn't show that the coupling matters little.", "The moments on plutonium are the spins alone, without the orbital moment, which opposes the spin and is usually as large or larger. The real moments on plutonium, and their order, may be quite different, or they may vanish.", "In our tests on oxides, the gap in r²SCAN with a U missed measured ones by 0.5 eV on average, and was about as often too wide as too narrow.", "With spin–orbit coupling a gap in r²SCAN+U is usually too narrow, so it needn't be nearer the real one than the gap without."], "caution": "Some of these results are doubtful; see the notes after them.", "values": {"magnetic_order": "antiferromagnetic", "kind_of_order_is_decided_in_this_method": false, "net_moment_μB_per_formula_unit": 0.0, "site_moments_μB": {"Ni": [1.67, -1.67], "Pu": [1.26, -1.26], "O": [0.12, -0.12]}, "with_spin_orbit": {"sizes_of_spin_moments_μB": {"Ni": 1.67, "Pu": 1.15}}, "without_it_on_the_same_k_points": {"sizes_of_spin_moments_μB": {"Ni": 1.67, "Pu": 1.26}}, "list_of_orders": [{"order": "the ground state's order (spins opposed in all of the Ni–Pu pairs at 3.05 Å and none at 5.31 Å)", "energy_meV_per_magnetic_atom": -11.3}, {"order": "spins opposed in all of the Ni–Pu pairs at 3.05 Å and half at 5.31 Å", "energy_meV_per_magnetic_atom": -11.1}, {"order": "Ni opposed to Pu (spins opposed in all of the Ni–Pu pairs at 3.05 Å and all at 5.31 Å)", "energy_meV_per_magnetic_atom": -11.0}, {"order": "spins opposed in 2/3 of the Ni–Pu pairs at 3.05 Å and all at 5.31 Å", "energy_meV_per_magnetic_atom": -7.0}, {"order": "parallel spins", "energy_meV_per_magnetic_atom": 0}]}, "structure": {"cell": {"a": 5.269, "c": 10.631}, "sites": [["La", "2b", 0, 0, 0], ["Ni", "2c", "1/3", "2/3", 0.25], ["Pu", "2d", "2/3", "1/3", 0.25], ["O", "12i", 0.0094, 0.3643, 0.6435]], "relaxed_in": "r²SCAN+U (U = 2.4 eV on Ni and 1 eV on Pu)", "starting_structure": "a calculated one from the Alexandria database"}, "ground_state": {"method": "r²SCAN+U", "program": "dft", "energy_above_hull_meV_per_atom": 99}, "notes_on_the_results": {"notes": ["By their coarse meshes of k-points, the list's energies can be several meV off.", "The magnetic order is undecided, since the lowest states are too close to rank with confidence. One of them has a net moment of 1.0 μB per formula unit, and the values are for another. Spins are opposed in all of the Ni–Pu pairs at 3.04 Å. The spins form alternating (100) layers, 1.5 to 3.0 Å apart.", "This is the lowest state found from 15 collinear starts. The list's distances and energies, per Ni or Pu atom, are from rougher runs with fewer k-points, on the structure relaxed from parallel spins. With the two compared states relaxed and with the full k-points, this state lies 11.5 meV per Ni or Pu atom below parallel spins. The gap depends on the order: in r²SCAN+U and on the same k-points, another state, with a net moment of 1.0 μB per formula unit, has a gap that is 0.08 eV narrower. The list leaves out further states, from −6.9 up.", "The electrons with a U may settle in several states, and this is the lowest that a search found in this cell."]}}